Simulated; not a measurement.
{"formula": "NbCoCuGa", "space_group": "F-43m", "property": "effective masses", "method": {"name": "r²SCAN without spin–orbit coupling or phonons, as the bare bands' conductivity masses, averaged over each edge's carriers at 300 K", "program": "The DFT code and BoltzTraP2 26.3.1", "known_error": "We have no test on magnets, whose masses depend strongly on the functional."}, "notes": ["The distance to the next band is the least at one k-point, among the states within 0.1 eV of the edge.", "The moments are held in their order, which a real crystal may have lost at 300 K. Another order, even of nearly the same energy, can halve or double a heavy mass.", "The remaining notes are on the crystal's structure and ground state.", "r²SCAN puts the magnetic metals Cr, Fe and Co too low in energy beside many of their compounds, so one that has been made can seem unstable, most of all where that element is among its competing phases.", "r²SCAN can choose the wrong magnetic order, or give one to a crystal that really has none."], "caution": "Some of these results are doubtful; see the notes after them.", "values": {"electron_mass_mₑ": 0.62, "electron_density_of_states_mass_mₑ": 2.1, "effective_density_of_conduction_states_at_300_K_per_cm3": 7.7e+19, "distance_to_the_next_conduction_band_of_its_spin_eV": 0.61, "hole_mass_mₑ": 2.0, "hole_density_of_states_mass_mₑ": 5.0, "effective_density_of_valence_states_at_300_K_per_cm3": 2.8e+20, "distance_to_the_next_valence_band_of_its_spin_eV": 0.49}, "structure": {"cell": {"a": 5.97}, "sites": [["Nb", "4a", 0, 0, 0], ["Co", "4c", 0.25, 0.25, 0.25], ["Cu", "4d", 0.75, 0.75, 0.75], ["Ga", "4b", 0.5, 0.5, 0.5]], "relaxed_in": "r²SCAN", "starting_structure": "a calculated one from the Open Quantum Materials Database"}, "ground_state": {"method": "r²SCAN", "program": "dft", "energy_above_hull_meV_per_atom": 135, "magnetic_order": "antiferromagnetic"}, "notes_on_the_results": {"notes": ["HSE06 leaves no gap, so the real crystal may be a semimetal without these band edges.", "The magnetic cell is twice as large as the crystal's primitive cell. That folds the bands, so the next band can be the same one, brought from another wavevector.", "The remaining notes are on the crystal's structure and ground state.", "In its magnetic order, a distortion shifts atoms by up to 0.01 Å, which is averaged out in the structure that is given.", "Calculated moments can open a gap as narrow as this crystal's in one that is really a metal, as r²SCAN's do in TaSe₂, though a real gap may also be wider."]}, "run_times": {"this_property": ["r²SCAN single point with band energies (8 atoms, 392 k-points, bands at 58 k-points, spin-polarised): 19 s on 4 vCPUs (AMD EPYC).", "r²SCAN single point with band energies, 5 runs (8 atoms, 392 k-points, spin-polarised): from 18 s (bands at 287 k-points) to 43 s (bands at 263 k-points) on 16 vCPUs, summing to 2.3 min.", "BoltzTraP2, band interpolation and Boltzmann transport (8 atoms, 8 bands, 734 irreducible k-points): 41 s on 4 vCPUs (AMD EPYC).", "Together these used 41 vCPU-minutes."]}}